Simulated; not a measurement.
{"formula": "Zr2Co3Ga", "space_group": "P6_3/mmc", "property": "plasma frequency and Fermi velocity", "method": {"name": "r²SCAN", "program": "The DFT code and BoltzTraP2 26.3.1", "known_error": "In our tests on 28 metals, its plasma frequencies missed the measured ones by 13% in the median and were mostly too high, most of all in the magnets Fe and FeSn, at 1.7 and 2.6 times the measured."}, "notes": ["BoltzTraP2 interpolated the bands from 630 irreducible k-points. The sums over the Fermi surface are at 300 K, without spin–orbit coupling. The plasma frequency is Drude's, unscreened. All electrons are taken to have one mean free path λ, which isn't calculated. Correlations that make electrons heavier are left out.", "These are the figures of the magnetic order that is given, and can change much with that order.", "The remaining notes are on the crystal's structure and ground state.", "r²SCAN puts the magnetic metals Cr, Fe and Co too low in energy beside many of their compounds, so one that has been made can seem unstable, most of all where that element is among its competing phases.", "r²SCAN can give a metal moments that are too large, or that the real one lacks, and can choose the wrong order."], "values": {"plasma_frequency_eV": 2.01, "rms_fermi_velocity_1e5_m_per_s": 2.36, "resistivity_times_mean_free_path_1e-16_ohm_m2": 31.1, "lowest_plasma_frequency_eV": 1.63, "highest_plasma_frequency_eV": 2.61, "resistivity_times_mean_free_path_along_best_axis_1e-16_ohm_m2": 19.7, "resistivity_times_mean_free_path_along_worst_axis_1e-16_ohm_m2": 43.7}, "structure": {"cell": {"a": 4.969, "c": 8.243}, "sites": [["Zr", "4f", "1/3", "2/3", 0.0708], ["Co", "6h", 0.8263, 0.6526, 0.25], ["Ga", "2a", 0, 0, 0]], "relaxed_in": "r²SCAN", "starting_structure": "a calculated one from the Materials Project"}, "ground_state": {"method": "r²SCAN", "program": "dft", "energy_above_hull_meV_per_atom": 44, "magnetic_order": "antiferromagnetic"}, "notes_on_the_results": {"notes": ["The plasma frequency is 1.63 eV in the ab plane and 2.61 along c, with a root mean square of 2.01. On their own k-mesh, these sums have 0.41 states per eV and atom at the Fermi level.", "The resistivity times λ is 43.7 × 10⁻¹⁶ Ω m² in the ab plane and 19.7 along c, with a harmonic mean of 31.1."]}, "run_times": {"this_property": ["r²SCAN single point with band energies, 8 runs (12 atoms, 800 k-points, spin-polarised): from 29 s (bands at 56 k-points) to 75 s (bands at 320 k-points) on 16 vCPUs (AMD EPYC), summing to 7.8 min.", "BoltzTraP2, band interpolation and Boltzmann transport, 4 runs (12 atoms, 18 bands): from 5 s (105 irreducible k-points) to 7 s (630 irreducible k-points) on 4 vCPUs (AMD EPYC), summing to 23 s.", "Together these used 2.1 vCPU-hours."]}}